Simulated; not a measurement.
{"formula": "HfRhZnAl", "space_group": "F-43m", "property": "relaxed structure and formation energy", "method": {"name": "r²SCAN", "program": "dft", "known_error": "On alloys and other crystals with few anions or none in our tests, it missed measured formation enthalpies by 0.05 eV per atom and volumes by 1.5% on average. Its competing phases and elements may have used any of our builds. Put on one zero, their energies agreed within 0.13 meV per atom in nine of ten, but about one magnetic run in fifty ended in another state."}, "notes": ["A learned potential took the relaxation's first steps, and DFT finished it. No distortion of lower symmetry was looked for, except any that an order of spins or orbitals brings, so the crystal may be unstable against one.", "The values with spin–orbit coupling rest on a further run, with no atom moved. All the others leave it out.", "The hull is built from a list of measured and predicted phases of these elements, in the same method. Most of those were relaxed by a learned potential and then loosely by DFT, which in a few left the potential's cell as it was.", "In our tests the cohesive energies of 22 transition metals missed by 0.4 eV per atom on average, and a compound carries its elements' errors in proportion.", "The states at the Fermi level are averaged over about 0.1 eV.", "The formation energy is relative to hcp Hf, fcc Rh, hcp Zn and fcc Al.", "Our list of phases has no other structure of this formula, so none was compared."], "values": {"formation_energy_eV_per_atom": -0.663, "energy_above_hull_meV_per_atom": 79, "cohesive_energy_eV_per_atom": 4.88, "band_gap_eV": 0.0, "states_at_fermi_level_per_eV_per_atom": 0.33, "unenhanced_sommerfeld_coefficient_mJ_per_K2_per_mol_of_atoms": 0.77, "density_g_per_cm3": 9.97, "volume_Å3_per_atom": 15.57, "magnetic_order": "none", "formation_energy_with_spin_orbit_eV_per_atom": -0.663, "band_gap_with_spin_orbit_eV": 0.0, "states_at_fermi_level_with_spin_orbit_per_eV_per_atom": 0.3, "dimensions_of_bonding": 3, "is_polar": false, "nearest_neighbours_Å": {"Hf–Rh": 2.72, "Hf–Zn": 2.72, "Rh–Al": 2.72}, "neighbours": {"Hf": "4 Rh at 2.72 Å, 4 Zn at 2.72 Å and 6 Al at 3.15 Å", "Rh": "4 Al at 2.72 Å, 4 Hf at 2.72 Å and 6 Zn at 3.15 Å", "Zn": "4 Hf at 2.72 Å, 4 Al at 2.72 Å and 6 Rh at 3.15 Å", "Al": "4 Rh at 2.72 Å, 4 Zn at 2.72 Å and 6 Hf at 3.15 Å"}, "lowest_mixture_of_other_formulas": [{"formula": "HfZn2", "space_group": "Fd-3m", "share_of_atoms": 0.375, "formation_energy_eV_per_atom": -0.288, "structure_is_from": "the Materials Project"}, {"formula": "HfRhAl", "space_group": "Pnma", "share_of_atoms": 0.375, "formation_energy_eV_per_atom": -0.913, "structure_is_from": "our own calculations"}, {"formula": "RhAl", "space_group": "Pm-3m", "share_of_atoms": 0.25, "formation_energy_eV_per_atom": -1.167, "structure_is_from": "the Materials Project"}], "energy_above_that_mixture_meV_per_atom": 79}, "structure": {"cell": {"a": 6.292}, "sites": [["Hf", "4a", 0, 0, 0], ["Rh", "4c", 0.25, 0.25, 0.25], ["Zn", "4d", 0.75, 0.75, 0.75], ["Al", "4b", 0.5, 0.5, 0.5]], "relaxed_in": "r²SCAN", "before_relaxation": {"source": "a calculated one from the Alexandria database", "space_group": "F-43m", "cell": {"a": 6.338}, "sites": [["Hf", "4a", 0, 0, 0], ["Rh", "4c", 0.25, 0.25, 0.25], ["Zn", "4d", 0.75, 0.75, 0.75], ["Al", "4b", 0.5, 0.5, 0.5]]}}, "notes_on_the_results": {"notes": ["No lower state came from starting with parallel spins."]}, "run_times": {"relaxation_and_ground_state": ["The learned potential PET-MAD, first guess at the structure, which DFT may not use (4 atoms): 15 s on 4 vCPUs (AMD EPYC).", "r²SCAN single point, 4 runs (4 atoms): from 4 s (8×8×8 k-mesh, light settings) to 7 s (5×5×5 k-mesh, spin-polarised) on 4 vCPUs (AMD EPYC), summing to 22 s.", "r²SCAN relaxation, 2 runs (4 atoms, 4 steps): 5 s (9×9×9 k-mesh) and 12 s (15×15×15 k-mesh) on 4 vCPUs (AMD EPYC).", "r²SCAN single point with band energies (4 atoms, 9×9×9 k-mesh, bands at 132 k-points): 5 s on 4 vCPUs (AMD EPYC).", "r²SCAN single point with density of states (4 atoms, 13×13×13 k-mesh): 7 s on 4 vCPUs (AMD EPYC).", "r²SCAN+SOC single point with density of states (4 atoms, 13×13×13 k-mesh): 14 s on 16 vCPUs (AMD EPYC).", "Together these used 8.1 vCPU-minutes."]}}